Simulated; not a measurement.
{"formula": "Mo2N", "space_group": "I4_1/amd", "property": "thermal expansion", "method": {"name": "harmonic phonons by finite displacements in r²SCAN", "program": "Our DFT code for the forces and phonopy 4.13 for the interpolation, with our own scripts for the force constants and sums", "known_error": "In our tests of r²SCAN, 11 of 136 crystals with a measured structure had an imaginary mode, and in 7 crystals whose lowest mode was at 20i to 73i cm⁻¹, VASP's lay within 9 cm⁻¹ of it."}, "notes": ["The electrons are smeared by 0.15 eV, which weakens any anomaly that comes from the Fermi surface.", "In a metal an imaginary mode can depend on the functional: in our test on a compound without moments, one of about 70i cm⁻¹ in r²SCAN was a real 75 in PBEsol.", "The k-points can move a metal's low modes far: in our tests a denser mesh raised one by half in one metal, and made a large imaginary one real in another.", "Wavevectors q are in the reciprocal axes of the conventional cell.", "The remaining notes are on the crystal's structure and ground state.", "A real form can lie above another if it is made at high pressure or temperature. DFT can also misrank two forms, as r²SCAN puts rutile above anatase, and hcp Co above bcc."], "caution": "The crystal's structure or ground state is in some doubt; see the notes after the results.", "values": {"mean_linear_expansion_at_300_K_1e-6_per_K": null}, "structure": {"origin_choice": 2, "cell": {"a": 4.256, "c": 7.92}, "sites": [["Mo", "8e", 0, 0.25, 0.1389], ["N", "4a", 0, 0.75, 0.125]], "relaxed_in": "r²SCAN", "starting_structure": "a measured one from the Crystallography Open Database"}, "ground_state": {"method": "r²SCAN", "program": "our DFT code", "energy_above_hull_meV_per_atom": 44, "magnetic_order": "none"}, "notes_on_the_results": {"notes": ["No expansion was calculated, since the quasi-harmonic approximation needs every phonon to be real.", "There are imaginary modes at 1 of the 4 wavevectors that were calculated. The lowest calculated mode is 56i cm⁻¹ at q = (1/2, 1/2, 0). It has 100% of its kinetic energy on Mo, and moves the atoms mostly perpendicular to c. Mo moves furthest. So the crystal, as calculated, would distort at 0 K, unless zero-point motion prevents it. Heat can make such a structure stable, which harmonic phonons can't show. The interpolation between the waves goes down to 75i cm⁻¹, which may be its own error.", "The remaining notes are on the crystal's structure and ground state.", "Another structure of this formula, one built by analogy with a form of Tc₂N, in space group P6_3/mmc, lies 25 meV per atom below the crystal."]}, "run_times": {"this_property": ["Our DFT code, r²SCAN single point (6 atoms, 1,152 k-points): 9 s on 4 vCPUs (AMD EPYC).", "Our DFT code, r²SCAN single point, 15 runs: from 12 s (6 atoms, 1,152 k-points) to 57 s (12 atoms, 576 k-points) on 16 vCPUs, summing to 7.5 min.", "phonopy, phonon spectrum and thermal properties from given force constants (6 atoms): 3 s on 4 vCPUs (Intel Xeon).", "phonopy, phonon density of states from given force constants (6 atoms): 2 s on 4 vCPUs (Intel Xeon).", "Together these used 2.0 vCPU-hours."]}}